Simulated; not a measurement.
{"formula": "CaSnRuO6", "space_group": "P-31c", "property": "Mössbauer parameters", "of": {"nucleus": "99Ru"}, "method": {"name": "r²SCAN", "program": "dft", "known_error": "In our tests its isomer shifts missed 11 measured ones by 0.06 mm/s on average, of a range of 1.9."}, "notes": ["The parameters are for atoms at rest. Velocities are for the γ ray of 89.4 keV. The coupling is eQVzz, for the excited level's tabulated quadrupole moment Q of +231 mb (Stone, IAEA, INDC(NDS)-0833, 2021).", "The hyperfine field rests on the calculated magnetic order, leaves out its orbital and dipolar parts, which can be as large, and isn't given as a value. In our tests on two oxides, with parallel spins, it was 0.9 and 2.9 times the measured one.", "The isomer shift is against Ru metal, from the density at the nucleus by a straight line that is fitted to the measured shifts of 11 sites. Four of those are complex ions, which we calculated in salts of our own choice. We haven't compared this nucleus's calculated couplings with measured ones.", "Spin–orbit coupling is left out, which can move the gradients at and beside Sn. In our tests it moved some heavy elements' by next to nothing, and Bi's in Bi₂Se₃ by over half.", "The gradients are those of the magnetic state, whose order, uneven filling of the orbitals or slight distortion can give a site a gradient or an asymmetry that the structure's symmetry forbids.", "The gradient at Ru depends on how its open d shell is filled, which spin–orbit coupling, left out here, can change. In our tests on four salts of Fe with nearly degenerate d orbitals, the splittings were mostly 1.6 to 3 times too large.", "The remaining notes are on the crystal's structure and ground state.", "Without a U, r²SCAN can turn an insulating oxide or halide with moments into a metal.", "The magnetic orders were compared without spin–orbit coupling, which is strong on Ru, and can change which is lowest.", "r²SCAN can give a metal moments that are too large, or that the real one lacks, and can choose the wrong order."], "caution": "The crystal's structure or ground state is in some doubt; see the notes after the results.", "structure": {"cell": {"a": 5.274, "c": 9.799}, "sites": [["Ca", "2b", 0, 0, 0], ["Sn", "2c", "1/3", "2/3", 0.25], ["Ru", "2d", "2/3", "1/3", 0.25], ["O", "12i", 0.0206, 0.3776, 0.6405]], "relaxed_in": "r²SCAN", "starting_structure": "a calculated one from the Alexandria database"}, "values": {"sites": {"Ru": {"isomer_shift_mm_per_s": 0.3, "quadrupole_coupling_mm_per_s": 0.29, "Vzz_1e21_V_per_m2": 3.73, "asymmetry": 0, "Vzz_axis": "along c", "contact_hyperfine_field_T": null}}}, "ground_state": {"method": "r²SCAN", "program": "dft", "energy_above_hull_meV_per_atom": 107, "magnetic_order": "ferromagnetic"}, "notes_on_the_results": {"notes": ["At Ru the calculation gives a contact hyperfine field of −36.3 T, counted as positive along the crystal's net spin moment.", "By Löwdin's projections, Ru's d orbitals hold 5.87 electrons, and dxy + dx²−y² − (dxz + dyz)/2 − dz² is +0.04, with z along the axis of Vzz. These counts move charge from anions to cations, so they compare only between sites with like neighbours, and to about 0.03 electron. A positive imbalance makes Vzz more positive, but uneven p orbitals, which aren't counted, often outweigh it.", "The remaining notes are on the crystal's structure and ground state.", "The Ru ions lie on a symmetry axis and, by a rough count from the net moment, may have their d level partly filled. Uniform strains that split it led to no clearly lower state, but no run started from a Jahn–Teller distortion that alternates from ion to ion. So r²SCAN could have missed a gap that needs such a distortion, or an order of the orbitals or charges."]}, "run_times": {"this_property": ["r²SCAN single point with electric field gradients, 2 runs (18 atoms, spin-polarised): 29 s (500 k-points) and 55 s (1,008 k-points) on 16 vCPUs (AMD EPYC).", "r²SCAN single point (18 atoms, 600 k-points, spin-polarised): 28 s on 16 vCPUs (AMD EPYC).", "Together these used 30 vCPU-minutes."]}}